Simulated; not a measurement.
{"material": "amorphous La₇₄Al₂₀Zr₆ oxide", "nominal_atomic_percent": {"Al": 7.91, "La": 29.25, "O": 60.47, "Zr": 2.37}, "how_its_cells_were_made": "The learned potential PET-MAD-S 1.6 cooled 6 melts of about 101 atoms (starting temperature 3700 to 4200 K) at 81 to 92 K/ps, with its pressure corrected to DFT's, to 45% of their starting temperature, and then to 300 K in a few ps. VASP, in r²SCAN+rVV10 without spin, then relaxed each glass's atoms and volume at 0 K. Springs kept the hot anions from pairing. So fast a quench leaves more disorder than a real glass has, and the composition may really crystallise or unmix.", "cell": "Number 2 of 6. One cell's values scatter about the glass's.", "atoms_in_the_cell": {"Al": 8, "La": 30, "O": 63, "Zr": 3}, "structure": {"method": "A learned potential's quench, last relaxed in r²SCAN+rVV10 by our DFT code.", "cubic_cell_side_angstrom": 11.769, "positions_angstrom": {"Al": [[10.09, 2.11, 7.62], [6.07, 4.81, 0.08], [9.93, 2.6, 2.5], [9.27, 3.79, 5.31], [0.89, 6.36, 9.02], [4.34, 2.85, 2.04], [6.3, 10.49, 10.51], [9.49, 7.96, 2.57]], "La": [[11.47, 7.35, 4.99], [0.57, 6.28, 1.57], [0.81, 10.03, 1.6], [8.79, 9.62, 7.87], [10.4, 8.29, 10.87], [4.71, 10.1, 7.46], [8.07, 5.1, 2.37], [3.04, 6.9, 6.81], [10.79, 0.2, 10.51], [7.09, 1.77, 11.61], [1.12, 10.2, 7.99], [4.57, 11.05, 1.63], [7.13, 1.15, 7.67], [11.25, 0.69, 4.72], [9.79, 5.77, 7.92], [3.59, 1.33, 5.32], [5.52, 4.61, 5.39], [6.94, 8.26, 0.81], [7.16, 1.56, 4.23], [1.26, 2.26, 1.72], [3.04, 8.33, 10.69], [4.02, 6.85, 2.88], [1.14, 2.98, 8.66], [2.85, 0.41, 10.71], [8.91, 11.33, 1.95], [10.08, 4.07, 11.15], [6.2, 6.83, 8.89], [0.93, 4.02, 5.31], [6.16, 9.81, 4.31], [4.59, 3.5, 8.64]], "O": [[1.56, 2.13, 4.13], [0.88, 4.2, 0.06], [5.0, 5.19, 10.52], [3.06, 10.37, 9.19], [6.11, 6.06, 1.32], [11.58, 2.13, 6.69], [8.24, 9.17, 2.73], [0.94, 0.69, 9.17], [4.16, 8.75, 5.5], [6.61, 11.69, 2.67], [5.59, 3.3, 0.88], [4.87, 5.45, 7.49], [11.18, 8.25, 2.79], [8.48, 7.74, 9.25], [5.5, 2.54, 6.61], [0.69, 8.13, 0.14], [6.74, 10.7, 8.8], [0.84, 10.78, 3.91], [6.34, 6.67, 4.27], [3.49, 5.65, 4.89], [4.39, 8.0, 8.37], [0.72, 5.69, 3.74], [2.84, 10.15, 0.32], [6.46, 2.34, 9.46], [5.62, 8.86, 10.75], [2.87, 6.47, 0.6], [2.66, 3.05, 6.97], [2.32, 8.44, 3.11], [11.12, 6.11, 9.89], [10.5, 10.27, 0.45], [0.67, 5.77, 7.35], [9.16, 6.78, 3.84], [2.71, 11.16, 6.39], [1.35, 8.67, 6.06], [7.77, 4.46, 11.53], [4.97, 2.72, 3.68], [10.31, 5.08, 5.82], [2.25, 5.41, 9.6], [3.49, 1.39, 1.5], [7.09, 8.77, 6.31], [0.92, 0.52, 0.24], [10.73, 9.9, 9.18], [5.29, 0.05, 11.1], [8.77, 2.7, 6.6], [10.45, 3.33, 8.87], [7.63, 10.57, 11.68], [10.29, 4.13, 1.71], [7.56, 5.84, 6.97], [9.41, 1.84, 11.37], [5.3, 8.81, 2.29], [9.19, 7.1, 1.05], [10.3, 2.92, 4.2], [3.9, 11.08, 3.86], [3.09, 4.04, 1.71], [9.69, 7.82, 6.52], [3.01, 2.82, 10.31], [10.9, 1.16, 2.33], [9.47, 0.55, 8.16], [1.4, 8.02, 8.96], [7.77, 4.08, 4.46], [8.23, 2.28, 2.21], [5.96, 11.64, 5.89], [9.01, 0.07, 4.34]], "Zr": [[2.5, 9.78, 4.66], [2.84, 4.65, 11.44], [7.88, 7.1, 5.49]]}}, "density": {"method": "The volume that VASP's r²SCAN+rVV10 gave after the learned potential's quench.", "known_error": "It was 4% from the measured density (root mean square) in 45 oxide glasses and dense films.", "g_per_cm3": 5.77}, "thermal_conductivity": {"method": "Calculated by the harmonic theory of Allen and Feldman, in r²SCAN+rVV10 without spin, by our plane-wave PAW DFT code. That relaxed the cell's atoms again at its volume, to 0.003 eV/Å, and found its force constants by perturbation theory, at 500 eV and Γ. They were interpolated to 4×4×4 wavevectors, with the long-ranged forces of the Born charges. A mode's diffusivity sums its couplings to the others by the heat flux, and we gave that sum's delta function a Gaussian's standard deviation of 0.87 meV, which is four spacings of the lower half of the modes. The modes have Bose–Einstein statistics, and the structure is frozen at every temperature. Anharmonicity, the long free paths of sound waves, any electrons' heat and a film's interfaces are left out.", "known_error": "It usually reads low, and it failed its check on films. For about 55 bulk oxide glasses at room temperature, it gave a median 0.8 of the measured value, and 0.65 to 1.1 for eight in ten. About a quarter of those were measured as diffusivities, which we multiplied by our own heat capacities. For 19 oxide and nitride films the median was 0.8 too, but that range was 0.5 to 1.6, and it predicted the changes between one laboratory's films no better than assuming none. In–Zn and In–Ga–Zn oxides read 0.45 to 0.75, and no oxide of Hf or Zr could be checked. Other temperatures are nearly unchecked, and the cold values can be much lower still, as Si₃N₄'s was at 100 K.", "at_300_k_w_per_m_k": 0.707, "along_x_y_and_z_at_300_k_w_per_m_k": [0.703, 0.685, 0.733], "by_temperature_w_per_m_k": {"100 K": 0.406, "150 K": 0.533, "200 K": 0.616, "250 K": 0.67, "300 K": 0.707, "400 K": 0.75, "500 K": 0.773, "600 K": 0.787}}, "dielectric_response": {"method": "Perturbation theory in r²SCAN+rVV10 by our DFT code, on a shifted 2×2×2 mesh, with the ions' part from the harmonic modes at Γ. One soft mode can dominate that part in a cell.", "known_error": "These weren't themselves checked against measurements. In 356 oxide cells both constants were a median 2% above those of a method in VASP, whose static constant erred by about 25% against measured oxides. That one was 1.6 to 1.8 times too high for five of nine films with much La or Zr, and only 0.4 to 0.6 of the four highest measured constants, those of Nb₂O₅, SrTa₂O₆, LaLuO₃ and a bismuth borate.", "electronic_dielectric_constant": 4.05, "static_dielectric_constant": 22.1, "mean_born_charges_e": {"Al": 2.59, "La": 4.05, "O": -2.48, "Zr": 4.75}}, "run_times": ["r²SCAN+rVV10 relaxation, perturbation theory with a field and Allen–Feldman sums in our DFT code (104 atoms): 841 s on 16 vCPUs (AMD EPYC)."]}